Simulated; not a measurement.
{"formula": "MnHfF6", "space_group": "Fm-3m", "property": "effective masses", "method": {"name": "r²SCAN+U without spin–orbit coupling or phonons, as the bare bands' conductivity masses, averaged over each edge's carriers at 300 K", "program": "The DFT code and BoltzTraP2 26.3.1"}, "notes": ["The distance to the next band is the least at one k-point, among the states within 0.1 eV of the edge.", "The masses are averaged over magnetic domains.", "The moments are held in their order, which a real crystal may have lost at 300 K. Another order, even of nearly the same energy, can halve or double a heavy mass.", "Values are capped at 50 mₑ. A heavier mass is only rough, and the interpolation's noise can make it far too light.", "These masses can depend strongly on the U, and with the same U two codes differed by a quarter in one of our tests. Real carriers in such a crystal may hop as small polarons, which are left out.", "The remaining notes are on the crystal's structure and ground state.", "In our tests on five chlorides and bromides, the gap in r²SCAN with a U was up to 1.5 eV too narrow. We have tested no fluoride, whose gap may be several eV too narrow.", "r²SCAN+U can choose the wrong magnetic order, or give one to a crystal that really has none."], "caution": "Some of these results are doubtful; see the notes after them.", "values": {"electron_mass_mₑ": 0.64, "electron_density_of_states_mass_mₑ": 0.63, "effective_density_of_conduction_states_at_300_K_per_cm3": 1.3e+19, "distance_to_the_next_conduction_band_of_its_spin_eV": 0.24, "hole_mass_mₑ": "over 50", "hole_density_of_states_mass_mₑ": 42, "effective_density_of_valence_states_at_300_K_per_cm3": 6.9e+21, "distance_to_the_next_valence_band_of_its_spin_eV": 0.0}, "structure": {"cell": {"a": 8.224}, "sites": [["Mn", "4a", 0, 0, 0], ["Hf", "4b", 0.5, 0.5, 0.5], ["F", "24e", 0.2567, 0, 0]], "relaxed_in": "r²SCAN+U (U = 1.7 eV on Mn)", "starting_structure": "a calculated one from the Materials Project"}, "ground_state": {"method": "r²SCAN+U", "program": "dft", "energy_above_hull_meV_per_atom": 0, "magnetic_order": "antiferromagnetic"}, "notes_on_the_results": {"notes": ["Holes: 200 mₑ in all directions. Their density-of-states mass, with all bands and valleys, is 42.4 mₑ. At the edge's own wavevector, the next band of its spin lies 0.03 eV lower. Among the states within 0.1 eV of the edge, that vertical distance falls to zero.", "The magnetic cell is twice as large as the crystal's primitive cell. That folds the bands, so the next band can be the same one, brought from another wavevector."], "on_the_method": {"known_error": "We have no test on magnets or on bands as narrow as its holes', whose masses depend strongly on the functional and the U, and whose real carriers often hop as small polarons."}}, "run_times": {"this_property": ["r²SCAN+U single point with band energies, 5 runs (16 atoms, 256 k-points, spin-polarised): from 13 s (bands at 28 k-points) to 49 s (bands at 320 k-points) on 16 vCPUs (AMD EPYC), summing to 2.3 min.", "BoltzTraP2, band interpolation and Boltzmann transport (16 atoms, 12 bands, 116 irreducible k-points): 9 s on 4 vCPUs (AMD EPYC).", "Together these used 37 vCPU-minutes."]}}